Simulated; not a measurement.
{"material": "amorphous SiO₂/largely crystalline HfO₂ with an oxide layer of 50% Sm and 50% Sr", "family": "dipole layers between amorphous silica and largely crystalline hafnia", "design": {"dopant": "Sm", "codopant": "Sr", "share": 50}, "added_cations_1e14_per_cm2": {"Sm": 3.63, "Sr": 3.63}, "method": "Learned potentials made this structure. NEP89 quenched the two films, and PET-MAD relaxed them, and then, with every mass set to 25 u, melted the middle of the stack at 5000 K, held it at 3200 K for 4.5 ps, cooled it to 1400 K in 9 ps and then to 100 K, and relaxed it. r²SCAN in our DFT code at 500 eV (PAW, Γ point, dipole correction) then relaxed it for up to 12 steps, towards 0.12 eV/Å. Atoms tagged 0 stayed where the potentials put them, and those tagged 2 moved as one body. The undoped stacks' and crystalline oxides' values were calculated beforehand in our DFT code, with the same PAW files. A threshold shift is the vacuum step of a blank, which is the same stack with a layer of HfO₂, less this stack's. The learned potential is poor for open 4f shells, so it melted Y in place of Sm, and only the DFT relaxation tells the two apart. There Sm is trivalent, with its 4f electrons held in the core, so their levels are left out of the gap.", "check_against_measurements": "This method missed its check: for six elements, differences between mean shifts were 0.32 V off, where 0.25 was allowed and predicting no change gives 0.44. That supports a large change's direction, and not its size. The other quantities are unchecked. No measured shift was compared for Sm. Measured with Sr alone, in other stacks: the most negative of five caps of unknown dose (Kirsch et al., Applied Physics Letters, 2008), whose shifts were 0.25 to 0.6 V in size (Sivasubramani et al., VLSI Symposium 2007).", "limits": "There is no silicon channel, gate metal or fixed charge, and the layer was put at the interface by hand. The potentials have no explicit long-range electrostatics. PET-MAD's energies favour large dipoles more than r²SCAN's do, so it probably exaggerates differences between layers. The slab's free faces can set its gap. The melt's height is fixed by an assumed volume for each oxide, which the added thickness mostly repeats.", "note": "This is one small glass. Its step scatters from glass to glass by 0.6 to 1.2 V, depending on the layer, so only the mean of many is a prediction. A state's shares are as our DFT code divides it among the atoms, and another division would give other shares.", "caution": "Some of these results are doubtful; see the notes after them.", "zero_of_the_shifts": "The blank only adds HfO₂ to HfO₂, which should shift nothing, yet its vacuum step lies 0.26 ± 0.05 V from that of the stack with no layer, for an unknown cause. So the zero of these shifts is unsure by about that much, and those from the blank were mostly more negative than the measured ones.", "threshold_shift_of_all_cells_V": {"mean": -0.923, "standard_error": 0.067, "cells": 128, "mean_from_the_stack_with_no_layer": -0.659}, "r2SCAN": {"vacuum_step_hafnia_less_silica_eV": -0.22, "slab_gap_eV": 3.878, "highest_filled_state_shares": {"Si": 0.0, "O": 0.94, "Hf": 0.04, "Sm": 0.02, "Sr": 0.0}, "lowest_empty_state_shares": {"Si": 0.13, "O": 0.66, "Hf": 0.02, "Sm": 0.09, "Sr": 0.1}, "threshold_shift_V": -1.288, "largest_force_left_eV_per_angstrom": 0.58, "dopants": {"Sm": {"effective_coordination_number": 5.28, "oxygen_bond_angstrom": 2.299, "share_of_its_oxygens_on_Si": 0.39, "share_of_its_oxygens_on_Hf": 0.67}, "Sr": {"effective_coordination_number": 4.7, "oxygen_bond_angstrom": 2.49, "share_of_its_oxygens_on_Si": 0.55, "share_of_its_oxygens_on_Hf": 0.55}}, "Si_O_Si_bridges": 42, "oxygens_on_one_Si": 12, "O_O_bonds": 0}, "structure_from_the_learned_potentials": {"cell_angstrom": [10.5, 10.5, 29.0], "elements": "Si O O O O O O Si O Si O O Si O Si Si O O O O O O O Si O Si Si Si O Si O O Si O Si O O O Si Si O O O O O O Si Si O O O O O O Si Si O O O O O Si Si O O O O Si O Si O Si O Hf Hf O Hf Hf Hf O O Hf Hf O O Hf Hf O Hf O O O O O O O Hf O Hf Hf O O O Hf O O O O O O Hf O O Hf O O O Hf O O O Hf O O O Hf O Hf O O O O O O O Hf Hf O Hf Hf O O O O O O O Sm O Sr O O O Sr Sm Sm O Sr O Sm O Sr", "tags": "000101010101000101100110101010011100000101101001111000110010110010111110122221212221221211212122211112212211221111111222222112211121212112212111111111111111111111", "positions_angstrom": [[4.192, 7.309, 6.15], [10.113, 2.678, 6.826], [5.676, 0.878, 5.028], [2.356, 5.767, 10.683], [7.445, 2.252, 6.533], [3.767, 7.705, 11.885], [2.158, 2.069, 6.304], [4.055, 9.189, 11.167], [2.629, 6.923, 5.922], [3.104, 9.965, 16.54], [1.363, 6.406, 8.25], [2.606, 9.936, 10.902], [7.486, 5.762, 8.484], [6.693, 7.176, 8.371], [5.198, 10.013, 5.847], [9.032, 0.201, 9.497], [8.448, 8.192, 6.283], [7.751, 5.431, 10.013], [0.125, 9.457, 11.988], [10.499, 6.681, 5.882], [5.989, 3.708, 5.16], [3.695, 2.754, 10.417], [1.159, 8.039, 10.079], [3.377, 1.341, 7.1], [1.128, 1.976, 13.69], [1.363, 6.176, 6.622], [1.053, 9.524, 10.633], [5.959, 2.256, 5.91], [1.013, 3.796, 15.631], [1.162, 3.162, 6.986], [6.44, 9.789, 6.868], [10.27, 5.876, 10.492], [1.141, 6.46, 9.843], [0.148, 10.415, 9.583], [8.837, 1.728, 7.13], [5.156, 6.067, 5.79], [8.263, 9.516, 8.686], [6.666, 4.734, 7.53], [5.213, 7.354, 8.988], [1.745, 3.456, 14.212], [4.788, 8.552, 5.243], [8.17, 4.092, 16.158], [4.863, 6.156, 10.067], [4.737, 2.256, 7.01], [8.44, 0.064, 11.022], [1.644, 3.34, 8.541], [6.424, 5.077, 5.936], [0.52, 2.771, 12.268], [9.432, 2.907, 12.461], [5.134, 4.906, 15.346], [3.894, 0.818, 16.158], [8.926, 6.031, 7.8], [8.643, 1.626, 8.738], [3.774, 10.405, 6.516], [4.745, 4.294, 13.902], [8.777, 6.27, 10.994], [4.245, 7.67, 7.747], [7.83, 5.786, 5.435], [4.984, 8.724, 9.88], [1.404, 4.589, 6.299], [8.322, 9.082, 13.318], [8.999, 9.257, 11.886], [8.938, 6.659, 6.29], [8.978, 0.225, 6.518], [1.147, 2.207, 10.861], [2.813, 1.052, 8.597], [1.238, 4.186, 12.831], [2.367, 2.339, 9.663], [1.575, 9.655, 16.102], [3.778, 6.152, 11.322], [4.364, 5.361, 12.631], [8.029, 9.513, 7.076], [7.813, 9.137, 16.412], [9.619, 1.525, 23.546], [4.371, 9.358, 22.445], [0.872, 7.919, 23.969], [6.12, 1.523, 23.546], [10.174, 5.339, 16.41], [9.619, 6.774, 23.545], [4.338, 9.671, 20.37], [2.621, 8.242, 22.152], [7.868, 9.361, 22.448], [2.62, 6.771, 23.542], [9.76, 4.476, 18.305], [0.866, 5.479, 23.911], [0.87, 4.108, 22.443], [9.406, 5.728, 19.924], [7.865, 5.481, 23.918], [2.584, 0.581, 19.806], [0.83, 4.654, 20.364], [7.871, 2.673, 23.972], [0.913, 9.688, 20.154], [6.12, 2.994, 22.157], [0.837, 1.772, 20.336], [7.871, 7.923, 23.972], [4.369, 7.92, 23.971], [7.868, 4.111, 22.446], [7.045, 6.718, 14.799], [8.051, 8.332, 18.424], [6.042, 0.517, 19.854], [6.203, 9.583, 18.437], [2.62, 2.991, 22.151], [4.368, 2.67, 23.97], [6.71, 5.67, 16.478], [7.865, 0.232, 23.921], [9.608, 0.272, 21.961], [10.007, 7.421, 19.125], [9.706, 1.956, 18.174], [0.872, 2.67, 23.97], [2.615, 0.267, 21.96], [2.793, 5.539, 19.873], [8.498, 6.607, 17.08], [0.431, 7.185, 16.535], [7.866, 2.989, 18.319], [4.396, 1.551, 19.503], [4.472, 6.727, 20.128], [7.795, 1.622, 19.866], [0.87, 9.358, 22.444], [9.618, 8.246, 22.157], [6.115, 0.271, 21.96], [0.866, 0.229, 23.913], [4.37, 4.109, 22.443], [2.616, 5.517, 21.959], [8.061, 9.562, 20.234], [2.369, 4.365, 18.311], [6.12, 6.771, 23.545], [6.114, 5.52, 21.959], [6.062, 5.554, 19.786], [7.686, 6.84, 19.905], [2.298, 7.184, 18.79], [4.37, 0.228, 23.916], [3.367, 3.457, 14.257], [6.121, 8.244, 22.157], [4.392, 4.278, 20.313], [9.607, 5.521, 21.96], [0.843, 3.132, 18.869], [9.642, 0.441, 19.8], [9.619, 2.996, 22.157], [2.62, 1.522, 23.543], [0.917, 8.452, 18.065], [4.369, 5.478, 23.915], [9.666, 5.733, 14.596], [7.864, 4.278, 20.212], [1.98, 1.697, 18.061], [6.267, 4.325, 18.119], [6.033, 6.881, 17.961], [5.996, 3.418, 13.342], [6.053, 10.372, 16.404], [9.716, 9.735, 18.108], [5.522, 1.841, 11.457], [8.145, 5.893, 12.399], [6.588, 1.671, 17.501], [8.625, 7.921, 10.973], [4.163, 2.935, 17.426], [8.922, 7.812, 15.108], [4.368, 8.226, 18.648], [2.756, 9.755, 18.203], [0.306, 1.145, 16.129], [4.286, 8.846, 16.378], [8.251, 4.26, 13.76], [5.011, 10.051, 12.096], [6.267, 7.663, 12.823]]}, "structure_after_r2SCAN": {"cell_angstrom": [10.5, 10.5, 29.0], "elements": "Si O O O O O O Si O Si O O Si O Si Si O O O O O O O Si O Si Si Si O Si O O Si O Si O O O Si Si O O O O O O Si Si O O O O O O Si Si O O O O O Si Si O O O O Si O Si O Si O Hf Hf O Hf Hf Hf O O Hf Hf O O Hf Hf O Hf O O O O O O O Hf O Hf Hf O O O Hf O O O O O O Hf O O Hf O O O Hf O O O Hf O O O Hf O Hf O O O O O O O Hf Hf O Hf Hf O O O O O O O Sm O Sr O O O Sr Sm Sm O Sr O Sm O Sr", "tags": "000101010101000101100110101010011100000101101001111000110010110010111110122221212221221211212122211112212211221111111222222112211121212112212111111111111111111111", "positions_angstrom": [[4.192, 7.309, 6.15], [10.113, 2.678, 6.826], [5.676, 0.878, 5.028], [2.388, 5.657, 10.633], [7.445, 2.252, 6.533], [3.73, 7.518, 11.862], [2.158, 2.069, 6.304], [3.989, 9.039, 11.234], [2.629, 6.923, 5.922], [4.124, 9.853, 16.006], [1.363, 6.406, 8.25], [2.532, 9.806, 11.026], [7.486, 5.762, 8.484], [6.693, 7.176, 8.371], [5.198, 10.013, 5.847], [9.024, 0.204, 9.492], [8.448, 8.192, 6.283], [7.738, 5.446, 10.022], [-0.048, 9.403, 12.067], [10.499, 6.681, 5.882], [5.989, 3.708, 5.16], [3.877, 2.814, 10.245], [1.107, 7.952, 10.196], [3.377, 1.341, 7.1], [1.858, 1.647, 13.576], [1.363, 6.176, 6.622], [0.972, 9.436, 10.739], [5.959, 2.256, 5.91], [1.779, 3.55, 15.484], [1.162, 3.162, 6.986], [6.44, 9.789, 6.868], [10.257, 5.811, 10.424], [1.156, 6.389, 9.851], [0.106, 10.346, 9.669], [8.837, 1.728, 7.13], [5.156, 6.067, 5.79], [8.263, 9.516, 8.686], [6.666, 4.734, 7.53], [5.213, 7.354, 8.988], [2.465, 3.138, 14.086], [4.788, 8.552, 5.243], [9.068, 3.951, 15.734], [4.859, 6.082, 9.935], [4.737, 2.256, 7.01], [8.316, 0.118, 10.965], [1.644, 3.34, 8.541], [6.424, 5.077, 5.936], [1.072, 2.449, 12.284], [10.005, 2.419, 12.538], [6.113, 4.685, 14.789], [5.021, 0.622, 15.61], [8.926, 6.031, 7.8], [8.643, 1.626, 8.738], [3.774, 10.405, 6.516], [5.349, 4.084, 13.485], [8.793, 6.293, 10.966], [4.245, 7.67, 7.747], [7.83, 5.786, 5.435], [4.901, 8.695, 9.895], [1.404, 4.589, 6.299], [8.046, 9.248, 13.256], [8.781, 9.303, 11.848], [8.938, 6.659, 6.29], [8.978, 0.225, 6.518], [1.44, 1.976, 10.791], [2.813, 1.052, 8.597], [1.841, 3.852, 12.739], [2.509, 2.364, 9.597], [2.618, 9.476, 15.549], [3.856, 5.992, 11.231], [4.62, 5.23, 12.474], [8.029, 9.513, 7.076], [9.313, 9.18, 15.922], [10.746, 1.384, 23.055], [5.499, 9.217, 21.954], [2.0, 7.778, 23.479], [7.248, 1.382, 23.056], [10.992, 5.222, 15.89], [10.746, 6.633, 23.054], [5.473, 9.515, 19.886], [3.748, 8.1, 21.662], [8.996, 9.22, 21.958], [3.748, 6.63, 23.051], [10.762, 4.327, 17.789], [1.994, 5.337, 23.421], [1.998, 3.966, 21.953], [10.492, 5.553, 19.433], [8.992, 5.34, 23.428], [3.66, 0.436, 19.286], [1.935, 4.48, 19.812], [8.999, 2.532, 23.481], [2.057, 9.581, 19.745], [7.248, 2.852, 21.666], [1.972, 1.682, 19.768], [8.999, 7.781, 23.482], [5.497, 7.778, 23.48], [8.996, 3.97, 21.956], [7.519, 6.986, 14.756], [9.305, 8.265, 17.927], [7.158, 0.258, 19.367], [7.387, 9.391, 17.827], [3.748, 2.85, 21.661], [5.496, 2.529, 23.48], [7.625, 5.501, 16.104], [8.993, 0.091, 23.43], [10.736, 0.131, 21.47], [11.118, 7.22, 18.531], [10.783, 1.782, 17.705], [2.0, 2.528, 23.479], [3.743, 0.126, 21.469], [3.894, 5.331, 19.383], [9.415, 6.505, 16.519], [1.482, 6.949, 15.95], [8.938, 2.826, 17.776], [5.562, 1.311, 18.896], [5.526, 6.553, 19.743], [8.812, 1.448, 19.282], [1.998, 9.216, 21.953], [10.746, 8.105, 21.666], [7.243, 0.13, 21.47], [1.994, 0.088, 23.423], [5.498, 3.968, 21.953], [3.744, 5.376, 21.468], [9.193, 9.428, 19.729], [3.556, 4.169, 17.79], [7.248, 6.63, 23.055], [7.242, 5.379, 21.468], [7.133, 5.371, 19.339], [8.792, 6.691, 19.298], [3.374, 6.953, 18.252], [5.498, 0.087, 23.426], [4.081, 3.214, 14.089], [7.249, 8.103, 21.666], [5.495, 4.089, 19.835], [10.735, 5.38, 21.469], [1.963, 2.986, 18.204], [10.802, 0.347, 19.353], [10.747, 2.854, 21.666], [3.748, 1.381, 23.053], [2.045, 8.176, 17.427], [5.497, 5.336, 23.424], [10.381, 5.471, 14.065], [8.972, 4.141, 19.752], [3.081, 1.485, 17.524], [7.292, 4.075, 17.703], [6.916, 6.545, 17.565], [6.441, 3.202, 12.699], [7.272, 10.156, 15.683], [10.97, 9.595, 17.723], [5.598, 1.509, 11.199], [8.431, 5.88, 12.435], [7.865, 1.54, 16.64], [8.609, 7.936, 10.94], [5.274, 2.685, 16.901], [9.563, 7.593, 14.326], [5.434, 8.054, 18.175], [3.806, 9.589, 17.657], [0.812, 0.548, 15.709], [5.226, 8.634, 15.74], [8.733, 3.934, 13.455], [4.922, 9.866, 12.211], [5.704, 7.716, 13.56]]}, "notes_on_the_results": {"known_limit": "Where our DFT code holds a lanthanide's 4f shell in the core, it uses pslibrary's PAW files with an added f projector. That projector was set by agreement with VASP, so a repeat in VASP isn't wholly independent. "}, "run_times": ["melt and quench of 2 cells with the learned potential PET-MAD, 64 runs (162 atoms): 2,085 to 5,682 s each on 4 vCPUs (AMD EPYC, Intel Xeon).", "r²SCAN relaxation in our DFT code, 128 runs (162 atoms): 158 to 825 s each on 16 vCPUs (AMD EPYC, Intel Xeon).", "HSE06 single point in our DFT code, 4 runs (162 atoms): 717 to 1,024 s each on 16 vCPUs (Intel Xeon)."]}